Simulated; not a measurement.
{"formula": "BaMnSe2", "space_group": "P2_1/c", "property": "lattice thermal conductivity", "of": {"temperature_K": 300}, "method": {"name": "the phonons' Boltzmann equation with three-phonon, four-phonon and isotope scattering but none by spins, and wave-like tunnelling between branches, on forces from r²SCAN+rVV10", "program": "The DFT code, phono3py 4.13 and FourPhonon 1.3, with our own scripts for the force constants", "known_error": "In our test of r²SCAN near 300 K on 44 crystals that are bonded in three dimensions, it lay typically 13% above single crystals' measured values and 50% above polycrystals', and one in ten was off by a factor of 2. None of those was a metal or a magnet, or held hydrogen."}, "notes": ["The crystal is taken as perfectly ordered, and any mixing of its elements on one kind of site, as in a solid solution, would usually lower the conductivity, and greatly if their masses differ widely.", "The conductivity is a mean over directions, for the perfect lattice as it is at 0 K, whether or not that survives to this temperature.", "The force constants were fitted to the forces in 46 randomly displaced supercells, with Born charges found by perturbation theory with PBEsol+U, on the crystal as relaxed in that, with a U of 3.9 eV on Mn.", "The forces are those of the antiferromagnetic state that was calculated, at 0 K. Heat that the spins carry is left out, and so is their scattering of phonons. That scattering would lower the lattice's part, above all where the spins are disordered. In our test at 300 K, MnF₂, MnO and MnTe, and NiO and Fe₂O₃ with a U, came out at 0.7 to 1.4 times their measured conductivities, but Cr₂O₃ at 3.4 times.", "The strongest bonds set the cubic forces' share, which says little of a loosely held atom.", "The carriers' medians are weighted by the heat that each mode carries, and that of the free path needn't be the product of the other two. These medians follow whichever modes still carry the heat, so more scattering can raise them.", "Branches are counted from the lowest at each wavevector.", "The phonons' mesh has 441 wavevectors, and a listed mode's share of the heat is that of all its equivalent wavevectors together. The modes nearest Γ also stand for the longer waves that the mesh misses, so their shares, and those of the lowest frequencies, depend on the mesh.", "Tunnelling between branches is in the conductivity, and is left out of the shares of the heat and of the medians.", "An element's sites are numbered in the order in which the structure lists them.", "The heat capacity and the diffusivity too are the vibrations' alone.", "Wavevectors q are in the reciprocal axes of the conventional cell.", "The remaining notes are on the crystal's structure and ground state.", "Without a U, the gap in r²SCAN+rVV10 of a compound with moments on an open d shell can be several times too narrow.", "r²SCAN+rVV10 can choose the wrong magnetic order, or give one to a crystal that really has none."], "structure": {"cell": {"a": 7.97, "b": 7.75, "c": 8.076, "beta": 97.3}, "sites": [["Ba", "4e", 0.1549, 0.0706, 0.2726], ["Mn", "4e", 0.4005, 0.6775, 0.1094], ["Se", "4e", 0.1064, 0.7423, 0.513], ["Se", "4e", 0.4405, 0.1528, 0.653]], "relaxed_in": "r²SCAN+rVV10", "starting_structure": "a calculated one from the Alexandria database"}, "values": {"conductivity_W_per_m_K": 1.5, "conductivity_by_axis_W_per_m_K": {"a": 1.2, "b": 1.6, "c": 1.7}, "principal_conductivities_W_per_m_K": [1.2, 1.6, 1.8], "isotopically_pure_conductivity_W_per_m_K": 1.6, "conductivity_in_100_nm_grains_W_per_m_K": 1.2, "conductivity_by_axis_within_one_100_nm_grain_W_per_m_K": {"a": 0.9, "b": 1.3, "c": 1.3}, "frequency_below_which_heat_is_carried_in_100_nm_grains_cm-1": {"50%": 38, "90%": 108}, "percent_of_heat_by_the_lowest_three_branches_in_100_nm_grains": 59, "lattice_thermal_diffusivity_mm2_per_s": 1.2, "isochoric_heat_capacity_MJ_per_m3_K": 1.29, "heat_carriers": {"median_free_path_nm": 22, "median_speed_km_per_s": 1.7, "median_lifetime_ps": 12, "percent_of_heat_capacity_that_carries_half_the_heat": 1.3}, "frequency_below_which_heat_is_carried_cm-1": {"50%": 31, "90%": 94}, "percent_of_heat_by_frequency_cm-1": {"0 to 20": 24, "20 to 40": 40, "40 to 60": 14, "60 to 80": 9, "80 to 100": 5, "100 to 120": 3, "120 to 140": 1, "over 140": 4}, "percent_of_heat_by_branch": {"1": 27, "2": 21, "3": 20, "4": 2, "5": 2, "6": 3, "7 to 48": 24}, "modes_that_carry_the_most_heat": [{"branch": 3, "at": "q = (1/7, 0, 0)", "equivalent_wavevectors": 2, "frequency_cm-1": 22, "speed_km_per_s": 3.7, "lifetime_ps": 35, "percent_of_heat": 2.6}, {"branch": 1, "at": "q = (0, 1/9, 1/7)", "equivalent_wavevectors": 4, "frequency_cm-1": 12, "speed_km_per_s": 1.8, "lifetime_ps": 88, "percent_of_heat": 2.4}, {"branch": 3, "at": "q = (1/7, 1/9, 0)", "equivalent_wavevectors": 4, "frequency_cm-1": 28, "speed_km_per_s": 3.5, "lifetime_ps": 19, "percent_of_heat": 2.0}, {"branch": 3, "at": "q = (0, 1/9, 0)", "equivalent_wavevectors": 2, "frequency_cm-1": 16, "speed_km_per_s": 3.3, "lifetime_ps": 46, "percent_of_heat": 2.0}, {"branch": 3, "at": "q = (0, 0, 1/7)", "equivalent_wavevectors": 2, "frequency_cm-1": 21, "speed_km_per_s": 3.4, "lifetime_ps": 30, "percent_of_heat": 1.9}, {"branch": 3, "at": "q = (0, 1/9, 1/7)", "equivalent_wavevectors": 4, "frequency_cm-1": 28, "speed_km_per_s": 3.5, "lifetime_ps": 17, "percent_of_heat": 1.8}, {"branch": 2, "at": "q = (1/7, 1/9, 0)", "equivalent_wavevectors": 4, "frequency_cm-1": 15, "speed_km_per_s": 2.0, "lifetime_ps": 38, "percent_of_heat": 1.4}, {"branch": 1, "at": "q = (1/7, 1/9, 0)", "equivalent_wavevectors": 4, "frequency_cm-1": 11, "speed_km_per_s": 1.8, "lifetime_ps": 46, "percent_of_heat": 1.3}], "heat_capacity_weighted_anharmonic_linewidth_percent_of_frequency": 2.1, "cubic_forces_at_classical_thermal_displacements_percent_of_harmonic": 22, "four_phonon_percent_of_heat_carrying_phonons_scattering": 9, "tunnelling_percent_of_conductivity": 9}, "ground_state": {"method": "r²SCAN+rVV10", "program": "dft", "energy_above_hull_meV_per_atom": 88, "magnetic_order": "antiferromagnetic"}, "notes_on_the_results": {"notes": ["The direction of the lowest principal value lies 16° from a.", "The conductivity would be 10% higher without four-phonon scattering, and unchanged in the relaxation-time approximation.", "Our own correction for the longest sound waves, which phono3py's mesh samples poorly, gives 11% of the conductivity.", "The grains' walls are taken to scatter every phonon. The conductivity in grains includes 0.14 W/(m K) of tunnelling, which was calculated again with the walls' scattering added to the modes' widths. The values by axis within one grain include tunnelling.", "Tunnelling isn't calculated again for the mean values without four-phonon scattering and with one isotope of each element, but is held at 0.14 W/(m K).", "By the fitted force constants, the lowest optical mode at Γ is 40 cm⁻¹, with 53% of its kinetic energy on Se (44% on Se2) and 37% on Mn; and the lowest mode of the waves that double the cell, at q = (1/2, 0, 0), is 26 cm⁻¹, moving the atoms mostly along c, with 48% of its kinetic energy on Ba and 44% on Se (30% on Se1 and 14% on Se2). Under 40 cm⁻¹ the fit can be off by tens of cm⁻¹, and can hide a weak instability. A mode can be low because its atoms are heavy, so these shares needn't show which atom is held most loosely.", "A separate calculation of its harmonic spectrum, by frozen waves, found no imaginary mode at its own wavevectors."]}, "run_times": {"this_property": ["Drawing of randomly displaced supercells: 3 s on 4 vCPUs (Intel Xeon).", "r²SCAN+rVV10 single point, 50 runs (spin-polarised): from 24 s (96 atoms, 2 k-points) to 11 min (160 atoms, 2×2×2 k-mesh) on 16 vCPUs, summing to 2.0 h.", "PBEsol+U single point (32 atoms, 12 k-points, spin-polarised): 36 s on 4 vCPUs (Intel Xeon).", "PBEsol+U single point (32 atoms, 40 k-points, spin-polarised): 49 s on 16 vCPUs (Intel Xeon).", "PBEsol+U relaxation (32 atoms, 12 k-points, spin-polarised, 5 steps): 42 s on 16 vCPUs (Intel Xeon).", "PBEsol+U single point with band energies, 2 runs (32 atoms, 40 k-points, spin-polarised): 29 s (bands at 5 k-points) and 83 s (bands at 43 k-points) on 16 vCPUs (Intel Xeon).", "PBEsol+U DFPT permittivity and Born charges with their ground state (32 atoms, 18 k-points, further k-points of its own for the field's response, spin-polarised): 5.6 min on 16 vCPUs (Intel Xeon).", "phono3py and FourPhonon, phonon Boltzmann transport with three-phonon scattering and randomly sampled four-phonon processes, after a fit of force constants to given forces (16 atoms, 441 three-phonon q-points): 3.7 min on 16 vCPUs (AMD EPYC).", "Together these used 35 vCPU-hours."]}}